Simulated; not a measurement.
{"formula": "C8H7N3OS", "space_group": "P2_1/c", "property": "relaxed structure and formation energy", "method": {"name": "r²SCAN+rVV10", "program": "dft", "known_error": "On molecular and organic crystals with hydrogen in our tests, none with a Hubbard U, it put 14 formation energies 0.1 eV per atom below their measured enthalpies, and made volumes 5% too small, on average. Its competing phases and elements may have used any of our builds. Put on one zero, their energies agreed within 0.13 meV per atom in nine of ten, but about one magnetic run in fifty ended in another state."}, "notes": ["The hull is built from a list of measured and predicted phases of these elements, in the same method. Most of those were relaxed by a learned potential and then loosely by DFT, which in a few left the potential's cell as it was.", "The formation energy leaves out zero-point energy, which matters with so much hydrogen.", "The cohesive energy is relative to free atoms, and not to free molecules.", "An organic compound can lie far above the hull and still keep, since its bonds change only over high barriers.", "The groups are judged by their atoms' distances, and leave out bonds to metals.", "A label such as C1 counts that element's sites, in the structure's order.", "The formation energy is relative to graphite, H₂ molecules, O₂ molecules, N₂ molecules and orthorhombic S₈.", "Our list of phases has no other structure of this formula, so none was compared.", "In a crystal of molecules, the gap in r²SCAN+rVV10 was typically 35 to 45% narrower than by G₀W₀ in our tests."], "values": {"formation_energy_eV_per_atom": -0.07, "energy_above_hull_meV_per_atom": 241, "cohesive_energy_eV_per_atom": 4.99, "band_gap_eV": 2.18, "gap_is_direct": false, "least_direct_gap_eV": 2.63, "density_g_per_cm3": 1.63, "volume_Å3_per_atom": 9.86, "magnetic_order": "none", "covalent_groups_of_non_metals_per_formula_unit": {"C8H7N3OS": 1}, "dimensions_of_bonding": 0, "is_polar": false, "nearest_neighbours_Å": {"C–H": 1.08, "C–O": 1.23, "C–N": 1.31, "C–S": 1.75}, "neighbours": {"C1 and C5": "1 H at 1.08 Å and 2 C at 1.36 to 1.42 Å (C–C–C 119 to 120°)", "C2 and C6": "1 H at 1.09 Å, 1 N at 1.34 to 1.36 Å and 1 C at 1.36 Å (N–C–C 123 to 124°)", "C3": "2 N at 1.32 and 1.40 Å and 1 C at 1.41 Å", "C4": "1 O at 1.23 Å, 1 C at 1.42 Å and 1 N at 1.44 Å", "C7": "2 N at 1.31 and 1.40 Å (122° apart) and 1 S at 1.75 Å", "C8": "3 H at 1.09 Å and 1 S at 1.80 Å", "H1, H2, H3, H4, H5, H6 and H7": "1 C at 1.08 to 1.09 Å", "O": "1 C at 1.23 Å", "N1 and N3": "2 C at 1.31 to 1.36 Å (118 to 119° apart)", "N2": "3 C (2 at 1.40 and 1 at 1.44 Å)", "S": "2 C at 1.75 and 1.80 Å (99° apart)"}, "lowest_mixture_of_other_formulas": [{"formula": "C", "share_of_atoms": 0.342}, {"formula": "NH4CH2O2N", "space_group": "Ibam", "share_of_atoms": 0.275, "formation_energy_eV_per_atom": -0.731, "structure_is_from": "the Materials Project"}, {"formula": "C3H6N6", "space_group": "P2_1/c", "share_of_atoms": 0.167, "formation_energy_eV_per_atom": -0.23}, {"formula": "(NH4)2S5", "space_group": "P2_1/c", "share_of_atoms": 0.125, "formation_energy_eV_per_atom": -0.3, "structure_is_from": "the Materials Project"}, {"formula": "(NH4)2S", "space_group": "Fm-3m", "share_of_atoms": 0.092, "formation_energy_eV_per_atom": -0.377, "structure_is_from": "OQMD"}], "energy_above_that_mixture_meV_per_atom": 241}, "structure": {"cell": {"a": 9.77, "b": 4.118, "c": 19.917, "beta": 100.25}, "sites": [["C", "4e", 0.0009, 0.1014, 0.1753], ["C", "4e", 0.0558, 0.1155, 0.8736], ["C", "4e", 0.1349, 0.6192, 0.575], ["C", "4e", 0.1367, 0.2234, 0.1763], ["C", "4e", 0.2056, 0.7253, 0.5231], ["C", "4e", 0.3366, 0.6148, 0.5226], ["C", "4e", 0.3422, 0.1869, 0.1201], ["C", "4e", 0.3994, 0.5636, 0.8437], ["H", "4e", 0.0542, 0.68, 0.285], ["H", "4e", 0.1596, 0.2113, 0.8736], ["H", "4e", 0.1501, 0.6081, 0.9857], ["H", "4e", 0.3336, 0.0807, 0.3047], ["H", "4e", 0.3578, 0.6914, 0.3445], ["H", "4e", 0.3948, 0.6849, 0.4833], ["H", "4e", 0.407, 0.0514, 0.3935], ["O", "4e", 0.198, 0.0787, 0.7172], ["N", "4e", 0.008, 0.725, 0.5765], ["N", "4e", 0.2053, 0.0983, 0.1235], ["N", "4e", 0.4047, 0.0869, 0.0711], ["S", "4e", 0.4343, 0.0633, 0.6835]], "relaxed_in": "r²SCAN+rVV10", "before_relaxation": {"source": "a measured one from the Crystallography Open Database", "space_group": "P2_1/c", "cell": {"a": 9.762, "b": 4.172, "c": 20.409, "beta": 100.11}, "sites": [["C", "4e", 0.0007, 0.0853, 0.1741], ["C", "4e", 0.0583, 0.1234, 0.8735], ["C", "4e", 0.1322, 0.6283, 0.5757], ["C", "4e", 0.1348, 0.2063, 0.1758], ["C", "4e", 0.2041, 0.73, 0.5249], ["C", "4e", 0.3348, 0.6238, 0.525], ["C", "4e", 0.342, 0.1714, 0.1205], ["C", "4e", 0.399, 0.5831, 0.843], ["H", "4e", 0.0506, 0.6512, 0.2927], ["H", "4e", 0.1495, 0.199, 0.8719], ["H", "4e", 0.1608, 0.6284, 0.9911], ["H", "4e", 0.3333, 0.0474, 0.3123], ["H", "4e", 0.3642, 0.6966, 0.3431], ["H", "4e", 0.3807, 0.6906, 0.49], ["H", "4e", 0.4089, 0.0064, 0.388], ["O", "4e", 0.1959, 0.0992, 0.7161], ["N", "4e", 0.0059, 0.7311, 0.5765], ["N", "4e", 0.2034, 0.0851, 0.1238], ["N", "4e", 0.4048, 0.0753, 0.073], ["S", "4e", 0.4344, 0.0825, 0.6832]]}}, "measured": ["Measured at 123 K: a = 9.762 Å, b = 4.172 Å, c = 20.409 Å and β = 100.11° (Huang et al., Acta Crystallographica E, 2009; COD 2223543). The relaxed volume is 3.6% smaller. In the measured cell, the relaxed fractional coordinates put every atom but H within 0.09 Å of its measured place, and every H within 0.23 Å. A measured place of H is often rough, above all where it was found with X-rays, which hardly see H and put it too near the atom that it is bonded to."], "notes_on_the_results": {"notes": ["DFT reaches this structure both by itself and after a learned potential has taken the relaxation's first steps. No distortion of lower symmetry was looked for, except any that an order of spins or orbitals brings, so the crystal may be unstable against one.", "The strongest bonds, judged by their lengths, form separate C₈H₇ON₃S groups, and the shortest contact between those is H–H at 2.36 Å. Between atoms other than H it is C–N at 3.13 Å.", "No moments survive from a start with parallel spins.", "The band gap is indirect, from the zone-boundary point k = (0.5, 0.5, −0.5) to Γ. The least direct gap lies at a point near k = (0.16, 0, 0.07). Here k is in the reciprocal axes of the conventional cell."]}, "run_times": {"relaxation_and_ground_state": ["The learned potential PET-MAD, first guess at the structure, which DFT may not use (80 atoms): 57 s on 4 vCPUs (AMD EPYC).", "r²SCAN+rVV10 single point, 2 runs (80 atoms, 12 k-points, spin-polarised): 16 to 19 s each on 16 vCPUs.", "r²SCAN+rVV10 relaxation, 4 runs (80 atoms): from 23 s (8 k-points, 10 steps) to 35 s (60 k-points, 2 steps) on 16 vCPUs (Intel Xeon), summing to 1.9 min.", "r²SCAN+rVV10 single point with band energies, 4 runs (80 atoms, 12 k-points): from 13 s (bands at 10 k-points) to 51 s (bands at 64 k-points) on 16 vCPUs (Intel Xeon), summing to 2.0 min.", "Together these used 75 vCPU-minutes."]}}